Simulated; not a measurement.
{"formula": "Ca3TiNb3N8", "space_group": "R-3m", "property": "electric field gradients and quadrupole couplings", "method": {"name": "r²SCAN", "program": "dft", "known_error": "In our tests on 74 crystals, 83 quadrupole couplings of various elements lay typically 10% from the measured ones, and within 25% four times in five, though small ones can be far off."}, "notes": ["The gradients are for atoms at rest. Vzz is the tensor's principal value of largest size. A coupling is the size of eQVzz/h, for the isotope's tabulated quadrupole moment Q (Stone, IAEA, INDC(NDS)-0833, 2021). A site's number counts its element's sites in the structure's order."], "caution": "Some of these results are doubtful; see the notes after them.", "structure": {"cell": {"a": 6.23, "c": 16.746}, "sites": [["Ca", "9d", 0.5, 0, 0.5], ["Ti", "3a", 0, 0, 0], ["Nb", "9e", 0.5, 0, 0], ["N", "6c", 0, 0, 0.2615], ["N", "18h", 0.1649, 0.8351, 0.0659]], "relaxed_in": "r²SCAN", "starting_structure": "a calculated one from the Alexandria database"}, "values": {"sites": {"Ca": {"Vzz_1e21_V_per_m2": -3.46, "asymmetry": 0.09, "isotope": "43Ca", "quadrupole_coupling_size_MHz": 3.41, "highest_NQR_line_MHz": 0.731}, "Ti": {"Vzz_1e21_V_per_m2": -0.28, "asymmetry": 0.0, "isotope": "49Ti", "quadrupole_coupling_size_MHz": 1.66, "highest_NQR_line_MHz": 0.356}, "Nb": {"Vzz_1e21_V_per_m2": 3.73, "asymmetry": 0.6, "Vzz_axis": "towards a neighbouring N", "isotope": "93Nb", "quadrupole_coupling_size_MHz": 28.8, "highest_NQR_line_MHz": 4.66}, "N1": {"Vzz_1e21_V_per_m2": -0.05, "asymmetry": 0.0, "isotope": "14N", "quadrupole_coupling_size_MHz": 0.026, "highest_NQR_line_MHz": 0.019}, "N2": {"Vzz_1e21_V_per_m2": 0.25, "asymmetry": 0.29, "isotope": "14N", "quadrupole_coupling_size_MHz": 0.124, "highest_NQR_line_MHz": 0.102}}}, "ground_state": {"method": "r²SCAN", "program": "dft", "energy_above_hull_meV_per_atom": 41, "magnetic_order": "none"}, "notes_on_the_results": {"notes": ["By Löwdin's projections, Nb's d orbitals hold 3.47 electrons, and dxy + dx²−y² − (dxz + dyz)/2 − dz² is −0.01, with z along the axis of Vzz. These counts move charge from anions to cations, so they compare only between sites with like neighbours, and to about 0.03 electron. A positive imbalance makes Vzz more positive, but uneven p orbitals, which aren't counted, often outweigh it.", "At Ca, Ti, N1 and N2, a coarser mesh of k-points may change the gradient by up to a quarter, or by 0.04 × 10²¹ V/m² where it is small."]}, "run_times": {"this_property": ["r²SCAN single point with electric field gradients (15 atoms, 10×10×10 k-mesh): 10 s on 16 vCPUs (AMD EPYC).", "r²SCAN single point with electric field gradients (15 atoms, 448 k-points): 18 s on 4 vCPUs (AMD EPYC).", "r²SCAN single point (15 atoms, 448 k-points): 27 s on 4 vCPUs (AMD EPYC).", "Together these used 5.7 vCPU-minutes."]}}